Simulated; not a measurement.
{"formula": "NaMnP", "space_group": "P4/nmm", "property": "refractive index and optical absorption", "method": {"name": "r²SCAN by independent particles, moved to HSE06's gap, without excitons, local fields, phonons or spin–orbit coupling", "program": "dft", "known_error": "We have no test on magnets, and in our tests on 54 other crystals with direct gaps over 1.2 eV, it missed the refractive index measured below the gap by 3% on average."}, "notes": ["In a magnet one shift for all transitions is crude, and those within an ion's own shell, which colour many such crystals, are missing.", "The onsets share the error of HSE06's gap. In our tests on 44 magnetic insulators of 3d metals, HSE06 missed the measured gap, mostly an edge of absorption, by 0.7 eV on average, and was usually too wide.", "The remaining notes are on the crystal's structure and ground state.", "r²SCAN can choose the wrong magnetic order, or give one to a crystal that really has none."], "caution": "The crystal's structure or ground state is in some doubt; see the notes after the results.", "structure": {"origin_choice": 2, "cell": {"a": 4.056, "c": 6.827}, "sites": [["Na", "2c", 0.25, 0.25, 0.3593], ["Mn", "2a", 0.75, 0.25, 0], ["P", "2c", 0.25, 0.25, 0.7962]], "relaxed_in": "r²SCAN", "starting_structure": "a calculated one from the Materials Project"}, "values": {"refractive_index_at_long_wavelengths": 2.8, "electronic_permittivity": 7.84, "refractive_index_at_589_nm": 3.4, "refractive_index_at_589_nm_by_polarisation": {"across c": 3.61, "along c": 2.95}, "birefringence_at_long_wavelengths": 0.325, "birefringence_at_589_nm": 0.658, "abbe_number": null, "onset_of_direct_absorption_at_1_per_μm_eV": 2.14, "onset_above_band_gap_eV": 0.46, "onset_of_direct_absorption_at_10_per_μm_eV": 2.54, "direct_absorption_at_589_nm_per_μm": 0, "efficiency_of_an_ideal_solar_cell_0.5_μm_thick_by_direct_absorption_percent": 14.6}, "ground_state": {"method": "r²SCAN", "program": "dft", "energy_above_hull_meV_per_atom": 0, "magnetic_order": "antiferromagnetic"}, "notes_on_the_results": {"notes": ["Every transition is moved up by 0.79 eV, which makes the least direct gap 2.13 eV, as in HSE06. The band gap in HSE06 is 1.68 eV, and without phonons nothing is absorbed between the two.", "The transition across r²SCAN's least direct gap, at Γ, is weak: its Kane energy 2|p|²/m is 0.89 eV, as a mean over polarisations (1.3 across c and 0.00 along c). That is summed over the 2 transitions within about 0.03 eV of the lowest. The first transition at that point whose mean Kane energy is 1 eV or more lies 0.49 eV higher.", "Some polarisation reaches 1 per μm at 2.13 eV, and at 2.26 eV all of them do, a spread of 0.13 eV. By axis, it is first reached at 2.13 eV across c and 2.26 eV along c.", "Up to 9 eV, the mean ε₂, smoothed, has 5 peaks, of which the lowest in energy and the most prominent are 12 at 3.1 eV, 8.5 at 4.2 eV, 7.5 at 5.5 eV and 7.8 at 6.8 eV.", "The mean index rises by 0.6010 from 656 to 486 nm, for an Abbe number of 4.0, which doesn't count, since the crystal absorbs at or near those wavelengths.", "Sunlight (AM1.5G) offers 23.0 mA/cm² above the band gap of 1.68 eV, of which a film 500 nm thick on a mirror, with no reflection at its front, absorbs 11.6 by direct transitions. With only the radiative loss of a perfect absorber with that gap, a film's efficiency would be 14.6%. With so indirect a gap a real film also absorbs with a phonon's help, as silicon does, and could be far more efficient.", "The remaining notes are on the crystal's structure and ground state.", "Without a U, the gap in r²SCAN of a compound with moments on an open d shell can be several times too narrow."]}, "run_times": {"this_property": ["HSE06 single point with band energies (6 atoms, 75 k-points, bands at 5 k-points, spin-polarised): 30 s on 16 vCPUs (AMD EPYC).", "r²SCAN single point with independent-particle optics, 2 runs (6 atoms, 392 k-points, spin-polarised): 37 s (1 k-point for the optics, 19 empty bands) and 7.0 min (33 empty bands) on 4 vCPUs (AMD EPYC).", "Together these used 38 vCPU-minutes."]}}